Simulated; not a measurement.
{"formula": "RbBiS2", "space_group": "R-3m", "property": "Seebeck coefficient against doping and temperature", "of": {"carriers": "holes"}, "method": {"name": "Boltzmann equation at a constant relaxation time, on r²SCAN's bands with spin–orbit coupling and without rVV10", "program": "The DFT code and BoltzTraP2 26.3.1", "known_error": "In our only tests with gaps over 1 eV in r²SCAN, on three oxides and TiCoSb, whose gaps reach 2.2 eV, it fell short of all 14 measured coefficients, typically by a third."}, "notes": ["BoltzTraP2 interpolated the bands from 479 k-points that symmetry leaves distinct, and misses further points near the edges by about 1 meV.", "Each mass is that of one parabolic band with as many holes and the same conductivity or Seebeck coefficient. Those are of the holes alone, and count the undoped crystal's own among them.", "The values without an axis are for grains of all orientations side by side.", "While one sign of carrier conducts, the coefficient depends on how the relaxation time changes with energy, and not on its length. The second set of values has scattering in proportion to the density of states, which in doped crystals missed measurements by more, nearly always falling short, and sometimes had the wrong sign.", "Doping only moves the Fermi level in the static crystal's bands, which is crude at 10²¹ per cm³. Phonon drag and polarons are left out, and whether the crystal can be so doped or so heated isn't calculated.", "The remaining notes are on the crystal's structure and ground state.", "Without spin–orbit coupling, the gap in r²SCAN+rVV10 of a compound of Pb, Bi or Po can be far wider than the real one, as it is in PbTe and Bi₂Te₃.", "With spin–orbit coupling a gap in r²SCAN+rVV10 is usually too narrow, so it needn't be nearer the real one than the gap without."], "caution": "Some of these results are doubtful; see the notes after them.", "structure": {"cell": {"a": 4.131, "c": 23.009}, "sites": [["Rb", "3a", 0, 0, 0], ["Bi", "3b", 0, 0, 0.5], ["S", "6c", 0, 0, 0.2345]], "relaxed_in": "r²SCAN+rVV10", "starting_structure": "a calculated one from the Materials Project"}, "values": {"net_doping_per_cm3": [1e+18, 1e+19, 1e+20, 1e+21], "seebeck_coefficient_microvolt_per_K": {"300 K": [776, 578, 380, 186], "600 K": [826, 628, 430, 230], "900 K": [593, 644, 449, 248]}, "seebeck_coefficient_with_scattering_by_density_of_states_microvolt_per_K": {"300 K": [728, 530, 335, 166], "600 K": [833, 638, 441, 250], "900 K": [-570, 558, 481, 286]}, "seebeck_coefficient_by_axis_microvolt_per_K": {"a": {"300 K": [779, 581, 383, 189], "600 K": [830, 631, 433, 233], "900 K": [589, 646, 451, 250]}, "c": {"300 K": [744, 546, 348, 150], "600 K": [783, 584, 386, 184], "900 K": [673, 612, 415, 215]}}, "conductivity_over_relaxation_time_1e18_per_ohm_m_s": {"300 K": [0.02, 0.19, 1.9, 18], "600 K": [0.015, 0.15, 1.5, 15], "900 K": [0.016, 0.13, 1.3, 13]}, "conductivity_over_relaxation_time_by_axis_1e18_per_ohm_m_s": {"a": {"300 K": [0.027, 0.27, 2.6, 25], "600 K": [0.022, 0.22, 2.2, 21], "900 K": [0.023, 0.19, 1.9, 18]}, "c": {"300 K": [0.0053, 0.053, 0.52, 4.5], "600 K": [0.0031, 0.031, 0.3, 2.7], "900 K": [0.0025, 0.022, 0.22, 2.0]}}, "undoped_seebeck_coefficient_microvolt_per_K": {"900 K": -395}, "undoped_seebeck_coefficient_with_scattering_by_density_of_states_microvolt_per_K": {"900 K": -615}, "undoped_seebeck_coefficient_by_axis_microvolt_per_K": {"a": {"900 K": -403}, "c": {"900 K": -173}}, "undoped_conductivity_over_relaxation_time_1e18_per_ohm_m_s": {"900 K": 0.015}, "undoped_conductivity_over_relaxation_time_by_axis_1e18_per_ohm_m_s": {"a": {"900 K": 0.022}, "c": {"900 K": 0.0015}}, "undoped_carriers_of_each_sign_per_cm3": {"900 K": 2e+17}, "fermi_level_below_the_valence_band_top_eV": {"300 K": [-0.17, -0.11, -0.05, 0.02], "600 K": [-0.4, -0.28, -0.16, -0.03], "900 K": [-0.63, -0.45, -0.27, -0.09]}, "conductivity_mass_in_electron_masses": {"300 K": [1.4, 1.4, 1.5, 1.6], "600 K": [1.8, 1.8, 1.8, 1.9], "900 K": [2.1, 2.1, 2.1, 2.2]}, "seebeck_mass_in_electron_masses": {"300 K": [8.9, 8.9, 8.9, 8.5], "600 K": [6.6, 6.6, 6.6, 6.2], "900 K": [5.1, 5.1, 5.1, 4.8]}, "highest_power_factor_over_relaxation_time_1e10_W_per_m_K2_s": {"300 K": 63, "600 K": 78, "900 K": 79}, "doping_at_that_power_factor_per_cm3": {"300 K": 1e+21, "600 K": 1e+21, "900 K": 1e+21}, "seebeck_coefficient_at_that_power_factor_microvolt_per_K": {"300 K": 186, "600 K": 230, "900 K": 248}, "gap_of_these_bands_eV": 1.19}, "ground_state": {"method": "r²SCAN+rVV10", "program": "dft", "energy_above_hull_meV_per_atom": 0, "magnetic_order": "none"}, "notes_on_the_results": {"notes": ["The undoped crystal's own electrons and holes change the coefficient by 10 μV/K or more up to 10¹⁸ per cm³ at 900 K, and the second set's often at heavier doping and lower temperature too. Those values hang on the gap, and on giving electrons and holes the same relaxation time. r²SCAN usually makes a gap too narrow. HSE06 gives these bands a gap of 1.49 eV.", "The bands have a gap of 1.19 eV, against a gap of 1.72 eV without spin–orbit coupling.", "Within 0.3 eV of their top, the valence bands have maxima at a point near k = (0.22, 0.22, 1.5) (6 valleys). Here k is in the reciprocal axes of the conventional cell. Valleys with a barrier of under 15 meV between them count as one.", "The undoped values hang on the gap, and the coefficient above all on the assumption that electrons and holes have the same relaxation time. At 300 and 600 K the gap is too wide for the sums to give them.", "The highest power factor is sought among the dopings of 10¹⁷ to 10²¹ per cm³ that give the coefficient the carriers' own sign, and leave the Fermi level within 0.5 eV of the gap. At 300, 600 and 900 K it is still rising at one of those limits.", "The remaining notes are on the crystal's structure and ground state.", "Learned potentials relaxed some other structures of this formula and put them higher, and DFT didn't calculate them, so one may still be lower."]}, "run_times": {"this_property": ["r²SCAN single point, 2 runs (4 atoms): 6 s (100 k-points) and 7 s (392 k-points) on 4 vCPUs (AMD EPYC).", "r²SCAN single point with band energies, 2 runs (4 atoms, 100 k-points): 7 s (bands at 66 k-points) and 8 s (bands at 69 k-points) on 4 vCPUs (AMD EPYC).", "r²SCAN+SOC single point with band energies (4 atoms, 100 k-points, bands at 48 k-points): 15 s on 4 vCPUs (Intel Xeon).", "r²SCAN+SOC single point with band energies, 2 runs (4 atoms, 100 k-points): 16 s (bands at 229 k-points) and 20 s (bands at 242 k-points) on 16 vCPUs (Intel Xeon).", "BoltzTraP2, band interpolation and Boltzmann transport (4 atoms, 6 bands, 479 irreducible k-points): 8 s on 4 vCPUs (AMD EPYC).", "BoltzTraP2, band interpolation and search for valleys (4 atoms, 6 bands, 479 irreducible k-points): 5 s on 4 vCPUs (AMD EPYC).", "Together these used 13 vCPU-minutes."]}}